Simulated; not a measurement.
{"formula": "BaSe2F10", "space_group": "C2/c", "property": "band gap under pressure", "method": {"name": "r²SCAN+rVV10, from cells of slightly less and more volume with the shape and atoms relaxed, at 0 K", "program": "dft", "known_error": "In our tests of r²SCAN on nine mostly stiff crystals without moments, the gap's dE/d ln V was on average 1.0 eV from the measured one and its dE/dP 7 meV per GPa, though a soft crystal's error per GPa can be many times that."}, "notes": ["Its molecules, chains or layers are only weakly bound to one another, so the modulus, and any slope per GPa, is rough.", "The remaining notes are on the crystal's structure and ground state.", "The gap of a halide in r²SCAN+rVV10 is typically 25 to 35% too narrow, by our tests."], "caution": "Some of these results are doubtful; see the notes after them.", "values": {"gap_slope_with_pressure_meV_per_GPa": -18.0, "gap_slope_with_log_volume_eV": 0.52, "least_direct_gap_slope_with_log_volume_eV": 0.28, "hydrostatic_bulk_modulus_GPa": 29.0}, "structure": {"cell": {"a": 16.616, "b": 4.703, "c": 10.054, "beta": 112.97}, "sites": [["Ba", "4e", 0, 0.0431, 0.25], ["Se", "8f", 0.1563, 0.4237, 0.5705], ["F", "8f", 0.058, 0.2469, 0.5496], ["F", "8f", 0.0783, 0.4422, 0.8786], ["F", "8f", 0.112, 0.2989, 0.1521], ["F", "8f", 0.1699, 0.0979, 0.4744], ["F", "8f", 0.1985, 0.2433, 0.7399]], "relaxed_in": "r²SCAN+rVV10", "starting_structure": "a guess, made by putting other elements into another crystal's structure, and relaxing or resizing it with learned potentials"}, "ground_state": {"method": "r²SCAN+rVV10", "program": "dft", "energy_above_hull_meV_per_atom": 0, "band_gap_eV": 5.26, "magnetic_order": "none"}, "notes_on_the_results": {"notes": ["With 2% less and more volume (steps of 0.02 in ln V), and the shape and atoms relaxed, the pressure changes by +0.63 and −0.53 GPa, which is a bulk modulus of 29.0 GPa. Each 1% of volume changes a by 0.52%, b by 0.16% and c by 0.33%, and the angles too.", "The r²SCAN+rVV10 gap changes by −10 meV when squeezed and by +11 meV when stretched, so dE/d ln V is 0.52 eV and dE/dP is −18.0 meV per GPa.", "The least direct gap changes by −5 meV when squeezed and by +6 meV when stretched, so its dE/d ln V is 0.28 eV and its dE/dP is −9.6 meV per GPa.", "A slope of under 1 eV in the volume is within the method's error, so even its sign is unsure."]}, "run_times": {"this_property": ["r²SCAN+rVV10 relaxation in a fixed cell, 9 runs (26 atoms, 108 k-points): from 12 s (1 step) to 40 s (4 steps) on 16 vCPUs, summing to 3.8 min.", "r²SCAN+rVV10 single point with band energies, 3 runs (26 atoms, bands at 44 k-points): from 7 s (36 k-points) to 12 s (30 k-points) on 16 vCPUs (AMD EPYC), summing to 27 s.", "Together these used 68 vCPU-minutes."]}}